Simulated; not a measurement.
{"formula": "YPdGe2", "space_group": "Cmcm", "property": "plasma frequency and Fermi velocity", "method": {"name": "r²SCAN", "program": "The DFT code and BoltzTraP2 26.3.1", "known_error": "In our tests on 28 metals, its plasma frequencies missed the measured ones by 13% in the median and were mostly too high, most of all in the magnets Fe and FeSn, at 1.7 and 2.6 times the measured."}, "notes": ["BoltzTraP2 interpolated the bands from 1573 irreducible k-points. The sums over the Fermi surface are at 300 K, without spin–orbit coupling. The plasma frequency is Drude's, unscreened. All electrons are taken to have one mean free path λ, which isn't calculated. Correlations that make electrons heavier are left out."], "caution": "The crystal's structure or ground state is in some doubt; see the notes after the results.", "structure": {"cell": {"a": 4.037, "b": 18.209, "c": 4.217}, "sites": [["Y", "4c", 0, 0.1008, 0.25], ["Pd", "4c", 0, 0.3322, 0.25], ["Ge", "4c", 0, 0.4647, 0.25], ["Ge", "4c", 0, 0.7473, 0.25]], "relaxed_in": "r²SCAN", "starting_structure": "a calculated one from the Open Quantum Materials Database"}, "values": {"plasma_frequency_eV": 4.7, "rms_fermi_velocity_1e5_m_per_s": 7.52, "resistivity_times_mean_free_path_1e-16_ohm_m2": 17.5, "lowest_plasma_frequency_eV": 2.9, "highest_plasma_frequency_eV": 5.42, "resistivity_times_mean_free_path_along_best_axis_1e-16_ohm_m2": 13.3, "resistivity_times_mean_free_path_along_worst_axis_1e-16_ohm_m2": 41.4}, "ground_state": {"method": "r²SCAN", "program": "dft", "energy_above_hull_meV_per_atom": 45, "magnetic_order": "none"}, "notes_on_the_results": {"notes": ["The plasma frequency is 5.42 eV along c, 5.33 along a and 2.90 along b, with a root mean square of 4.70. On their own k-mesh, these sums have 0.29 states per eV and atom at the Fermi level.", "The resistivity times λ is 13.3 × 10⁻¹⁶ Ω m² along c, 13.8 along a and 41.4 along b, with a harmonic mean of 17.5.", "The remaining notes are on the crystal's structure and ground state.", "Another structure of this formula, one from the Materials Project in space group Immm, lies 38 meV per atom below the crystal."]}, "run_times": {"this_property": ["r²SCAN single point with band energies (8 atoms, 320 k-points, bands at 108 k-points): 52 s on 4 vCPUs (Intel Xeon).", "r²SCAN single point with band energies, 6 runs (8 atoms, 320 k-points): from 11 s to 29 s (both of those: bands at 320 k-points) on 16 vCPUs, summing to 1.9 min.", "BoltzTraP2, band interpolation and Boltzmann transport, 4 runs (8 atoms): from 5 s (5 bands, 108 irreducible k-points) to 14 s (6 bands, 1,573 irreducible k-points) on 4 vCPUs (Intel Xeon), summing to 31 s.", "Together these used 35 vCPU-minutes."]}}